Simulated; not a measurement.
{"formula": "Rb2Pb3Cl8", "space_group": "C2/m", "property": "effective masses", "method": {"name": "r²SCAN+rVV10 without spin–orbit coupling or phonons, as the bare bands' conductivity masses, averaged over each edge's carriers at 300 K", "program": "The DFT code and BoltzTraP2 26.3.1"}, "notes": ["A carrier's mass is the harmonic mean over directions.", "The distance to the next band is the least at one k-point, among the states within 0.1 eV of the edge.", "Spin–orbit coupling on its heavy atoms can change the masses markedly.", "Coordinates of k are in the reciprocal axes of the conventional cell.", "The remaining notes are on the crystal's structure and ground state.", "Without spin–orbit coupling, the gap in r²SCAN+rVV10 of a halide of Tl or Pb is typically about 10% too narrow.", "With spin–orbit coupling a gap in r²SCAN+rVV10 is usually too narrow, so it needn't be nearer the real one than the gap without."], "caution": "Some of these results are doubtful; see the notes after them.", "structure": {"cell": {"a": 15.668, "b": 8.597, "c": 7.344, "beta": 109.2}, "sites": [["Rb", "4i", 0.2691, 0, 0.8354], ["Pb", "2a", 0, 0, 0], ["Pb", "4h", 0, 0.2599, 0.5], ["Cl", "4i", 0.1083, 0, 0.4079], ["Cl", "4i", 0.3852, 0, 0.5422], ["Cl", "8j", 0.1107, 0.2287, 0.8985]], "relaxed_in": "r²SCAN+rVV10", "starting_structure": "a calculated one from the Alexandria database"}, "values": {"electron_mass_mₑ": 0.67, "electron_masses_by_direction_mₑ": {"along b": 0.4, "at 4° from c": 0.71, "at 4° from the normal to the bc plane": 1.6}, "electron_density_of_states_mass_mₑ": 0.74, "effective_density_of_conduction_states_at_300_K_per_cm3": 1.6e+19, "conduction_bottom_at": "zone-boundary point k = (1, 0, 0)", "distance_to_the_next_conduction_band_eV": 0.83, "hole_mass_mₑ": 6.9, "hole_masses_by_direction_mₑ": {"at 6° from c": 5.5, "along b": 5.9, "at 6° from the normal to the bc plane": 12}, "hole_density_of_states_mass_mₑ": 8.5, "effective_density_of_valence_states_at_300_K_per_cm3": 6.2e+20, "valence_top_at": "near k = (0, 0.3, 0)", "distance_to_the_next_valence_band_eV": 0.0}, "ground_state": {"method": "r²SCAN+rVV10", "program": "dft", "energy_above_hull_meV_per_atom": 73, "magnetic_order": "none"}, "notes_on_the_results": {"on_the_method": {"known_error": "We have no test on bands as narrow as its holes', whose masses depend strongly on the functional, and whose real carriers often hop as small polarons."}}, "run_times": {"this_property": ["r²SCAN+rVV10 single point with band energies, 5 runs (13 atoms, 24 k-points): from 9 s (bands at 40 k-points) to 31 s (bands at 283 k-points) on 16 vCPUs, summing to 91 s.", "r²SCAN+rVV10 single point with band energies (13 atoms, 24 k-points, bands at 1 k-point): 12 s on 4 vCPUs (Intel Xeon).", "BoltzTraP2, band interpolation and Boltzmann transport (13 atoms, 4 bands, 542 irreducible k-points): 5 s on 4 vCPUs (AMD EPYC).", "Together these used 25 vCPU-minutes."]}}